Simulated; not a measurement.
{"formula": "CaGa2O4", "space_group": "P2_1/c", "property": "point defect", "of": {"defect": "Ga vacancy", "site": ["Ga", "4e", 0.3011, 0.0951, 0.8907]}, "method": {"name": "r²SCAN supercell at one k-point, searched from several starting structures in PBEsol, corrected for its size, and set against HSE06's band edges", "program": "VASP 6.6.1, with our DFT code for the band edges and the permittivity, and pydefect 0.10.1 for the correction", "known_error": "This sort of defect wasn't checked systematically, but donors' levels deeper than 0.1 eV were 0.4 eV from measured ones on average, and anion vacancies' 0.6 eV; formation energies were 0.5 eV off for Schottky and Frenkel pairs, nearly all in halides, and a like calculation of neutral oxygen vacancies was 0.8 eV off."}, "notes": ["At a charge of −1 or above, the vacancy's holes can bond the anions around it in many ways. So further starting structures brought those anions together, or moved one towards the empty site. The most promising new structures, if any, were also relaxed in r²SCAN, and count where it finds them clearly lower. A still lower one isn't ruled out.", "The remaining notes are on the crystal's structure and ground state.", "The gap in r²SCAN is typically 20 to 30% too narrow, by our tests."], "caution": "Some of these results are doubtful; see the notes after them.", "values": {"host_band_gap_eV": 4.88, "stable_charges": [3, 1, -1, -3], "further_charges_may_be_stable": true, "transition_levels": [{"charges": "+3/+1", "above_valence_band_eV": 1.33, "below_conduction_band_eV": 3.55}, {"charges": "+1/-1", "above_valence_band_eV": 1.84, "below_conduction_band_eV": 3.04}, {"charges": "-1/-3", "above_valence_band_eV": 2.79, "below_conduction_band_eV": 2.09}], "formation_energy_with_fermi_level_at_valence_band_top_eV": {"+3": 0.48, "+2": 2.1, "+1": 3.15, "0": 5.09, "-1": 6.82, "-2": 9.68, "-3": 12.41}, "formation_energy_with_fermi_level_in_mid_gap_eV": 4.38, "growth_for_these_energies": {"favours_the_defect": "most", "chemical_potentials_from_elements_at_0_K_eV": {"Ga": -3.59}, "in_equilibrium_with": ["O₂ gas at 1000 K and 1 bar", "solid CaGa₄O₇ from the Materials Project", "solid Ca₃Ga₄O₉ from the Materials Project"]}, "opposite_growth": {"chemical_potentials_from_elements_at_0_K_eV": {"Ga": -0.14}, "in_equilibrium_with": ["solid CaGa₄O₇ from the Materials Project", "solid Ca₃Ga₄O₉ from the Materials Project", "solid GaO from our own calculations"], "adds_to_formation_energy_eV": 3.44}, "capture_of_a_carrier": {"charge_before": -3, "captures": "hole", "zero_phonon_line_eV": 2.73, "relaxation_energy_eV": 1.05, "mean_phonon_energy_meV": 31, "huang_rhys_factor": 34.1, "classical_barrier_to_nonradiative_capture_eV": 0.67, "emission_peak_if_radiative_eV": 1.68, "emission_width_at_300_K_eV": 0.58}}, "structure": {"cell": {"a": 7.967, "b": 8.807, "c": 10.588, "beta": 94.86}, "sites": [["Ca", "4e", -0.0009, 0.2127, 0.1297], ["Ca", "4e", 0.4615, 0.236, 0.1468], ["Ga", "4e", 0.1749, 0.554, 0.1392], ["Ga", "4e", 0.2356, 0.059, 0.3698], ["Ga", "4e", 0.2898, 0.6096, 0.6177], ["Ga", "4e", 0.3011, 0.0951, 0.8907], ["O", "4e", 0.029, 0.5285, 0.825], ["O", "4e", 0.1362, 0.7426, 0.0702], ["O", "4e", 0.2085, 0.0703, 0.044], ["O", "4e", 0.2317, 0.2454, 0.2856], ["O", "4e", 0.2753, 0.0848, 0.5411], ["O", "4e", 0.2752, 0.587, 0.303], ["O", "4e", 0.3723, 0.5633, 0.7819], ["O", "4e", 0.4871, 0.6639, 0.5525]], "relaxed_in": "r²SCAN", "starting_structure": "a measured one from the Crystallography Open Database"}, "ground_state": {"method": "r²SCAN", "program": "our DFT code", "energy_above_hull_meV_per_atom": 1, "magnetic_order": "none"}, "notes_on_the_results": {"notes": ["Charges from +3 to −3 were calculated, in a supercell of 112 atoms whose images lie 11.9 Å apart. There, at one mean-value k-point, away from Γ, VASP relaxed 55 defect structures with PBEsol, and then, with r²SCAN, the best at each charge that the defect held. A relaxation stops, often at its first step in the second functional, once it is predicted to gain under 4 meV more in the first or 8 meV in the second, and that gain is counted. One that runs out of steps may have up to 50 meV left. The size correction (after Kumagai and Oba) uses a static permittivity of 9.2 to 11.5 by axis. Of three sites it is on the one that is lowest at a charge of −3, by 0.57 and 1.02 eV in PBEsol. Its other charges were started only there, and on another site its levels may differ. Of the four sites that Ga has, only three were calculated.", "Aligned by the mean electrostatic potential, HSE06's valence-band top lies 0.77 eV below r²SCAN's, and its conduction-band bottom 0.35 eV above r²SCAN's, whose gap is 3.76 eV with the supercell's settings. Unless it is said below, a deep level stays put while those edges move, so its depth changes by that edge's shift.", "The level (+3/+1) takes more than one electron at once (negative U), and there the charge +2 lies 0.29 eV higher. The level (+1/−1) takes more than one electron at once (negative U), and there the charge 0 lies 0.11 eV higher. The level (−1/−3) takes more than one electron at once, but there the charge −2 lies 0.06 eV higher, so near that a negative U isn't shown.", "At a charge of −3, one O atom nearby moves 1.2 Å away from the site, and then has 2 Ga at 1.86 to 2.16 Å and 2 Ca at 2.35 to 2.60 Å, while one other O atom moves 1.0 Å away from the site. At a charge of −1, one O atom nearby moves 1.1 Å, and then has 1 O at 1.48 Å, while 3 other O atoms move 0.6 to 1.0 Å. At a charge of +1, one O atom nearby moves 1.3 Å towards the site, and then has 2 O at 1.43 to 1.51 Å, while one other O atom moves 1.0 Å away from the site. At a charge of +3, one O atom nearby moves 2.0 Å, into the empty site, and then has 2 O at 1.39 to 1.47 Å, while one other O atom moves 1.9 Å, and 4 atoms have between them formed 3 O–O bonds of 1.39 to 1.47 Å.", "These energies put the crystal 1 meV per atom above its competing phases of other formulas, which is within the functional's error, so it is taken as level with them, which narrows the chemical potentials' range or fixes them.", "At a charge of −3 the defect can capture a hole from the valence-band top, which frees 2.73 eV. The atoms then move, by 7.7 amu^½ Å in mass-weighted distance, and give 1.05 eV to phonons, so the emission peaks at 1.68 eV. Of that relaxation, 0.32 eV is the correction for the cell's size, mostly for the ions' polarisation beyond it. The motion and its forces are only those within the cell. By the forces that set off that motion, the phonons' mean energy is 31 meV, and so the Huang–Rhys factor is 34. That makes the band 0.42 eV wide at half its height in the cold, and 0.58 eV at 300 K. The two states' parabolas cross 0.67 eV up, which is the classical barrier to capture without light. Any error in HSE06's gap passes into these energies. This capture is at the level (−2/−3), 2.73 eV above the valence-band top and 2.15 eV below the conduction-band bottom. That isn't among the levels above, since the state at a charge of −2 misses being stable by 0.06 eV where it comes nearest. In that state, with one unpaired electron and 88% of the atoms' spin on two O, one O atom nearby moves 1.0 Å away from the site, and then has 2 Ga at 1.84 to 2.11 Å and 2 Ca at 2.31 to 2.40 Å, while one other O atom moves 0.8 Å. Stiff modes rule the phonons' mean energy, so the Huang–Rhys factor is a lower bound. The hole is taken from its band's edge, though by this method it first traps itself in this crystal, by 1.22 eV, which would lower the zero-phonon line by as much. In our tests in GaN, this method's emission peaks were 0.15 to 0.9 eV too low.", "O₂ is taken as no richer than at 1000 K and 1 bar, and all else is at 0 K. With the Fermi level less than 0.75 eV below the conduction-band bottom its energy is below zero, so it would form until it had pushed the Fermi level back.", "The size correction reaches 1.7 eV, so the energy at a charge of −3 is less sure. By this method, the last hole at a charge of +3 is bound hardly more deeply, if at all, than one that traps itself in the perfect crystal, which gains 1.22 eV with its self-interaction avoided. So it may belong or pass to the host, and that charge may not be stable. Only the nearest neighbours are listed, so longer bonds may be left out. HSE06 often makes so wide a gap too narrow, by a few tenths of an eV or, in the widest, by over 2 eV, so levels may lie further from one edge or both than is given, and one just inside the true gap may be missed. The edges' error also passes into the formation energies of charged states, and of those with a shallow or localised carrier.", "Another form of this crystal is 3 meV per atom lower, so this one may be unstable to a distortion that this supercell can't hold."]}, "run_times": {"this_property": ["Our DFT code, r²SCAN single point (56 atoms, 18 k-points): 14 s on 16 vCPUs (AMD EPYC).", "Our DFT code, HSE06 single point (56 atoms, 8 k-points): 2.6 min on 32 vCPUs (AMD EPYC).", "Our DFT code, r²SCAN single point with band energies (56 atoms, 36 k-points, bands at 4 k-points): 22 s on 16 vCPUs (AMD EPYC).", "Our DFT code, r²SCAN DFPT Γ-point phonons, permittivity and Born charges with their ground state (56 atoms, 18 k-points, further k-points of its own for the field's response): 12 min on 16 vCPUs (AMD EPYC).", "pydefect, finite-size charge corrections, 62 runs: 2 to 3 s each on 4 vCPUs, summing to 2.3 min.", "Its runs, timed or not, include those on the perfect crystal, and any on an element, but not those behind its hull of competing phases."]}}